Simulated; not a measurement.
{"title": "The resistivity that dilute Se adds to Ir", "method": "Plane-wave PAW DFT in our DFT code, at 570 eV with a Fermi–Dirac smearing of 0.1 eV. In a small cell of 64 sites, r²SCAN relaxed each defect from one or more shaken starts with no symmetry, and the lowest end was searched for lower electronic and magnetic states in each functional but LAK, which is run without spin, and only where r²SCAN finds no moment. A moment that gains under 0.01 eV is dropped. That form, and up to two within 0.2 eV of it, were then relaxed with their symmetry held in a large cell of 216 sites at the crystal's own lattice, which chose between them. The resistivity is that of a lone defect in the infinite metal, to all orders in the large cell's self-consistent potential (on 4×4×4 k-points), and is averaged over its equivalent sites and orientations. One at.% is one defect for each 100 of the crystal's atoms. PBEsol, RPBE and LAK take the same structure, scaled to their own volume of the crystal. It's the cold, dilute limit, with no phonons, clusters or Kondo effect, and with no spin–orbit coupling unless that is named.", "our tests": "In our r²SCAN tests on about ten symmetric defects in six good metals, a denser mesh or a smearing of 0.04 eV changed the resistivity by at most 2%, and a cell of half the size by at most 4% (or 5% for one very weak scatterer). On 28 impurities' places, about twice as many fresh starts of the same kinds found nothing lower by more than about 0.01 eV, but other kinds of start often did. The functionals' spread is no bound on the error. Where H, B, C, N, O, F, P, S, Cl or Ar stands for a host atom, it was also searched from farther off that site. That found a lower form or pair at about one site in five, as their records say. Other guests had that search only in a few roomy hosts. About 600 of the searched sites also had a wider search in VASP, which led to a still lower form or pair at about 4% of them, so some of the rest probably have one too.", "lab check": "This method passed its lab check on elemental metals. The main method differed from the measured residual resistivities of 67 solutes and vacancies, in 12 elemental metals, by 30% on average, where our limit for passing is 35%. The 6 vacancies were off by a factor of 1.6 on average (5 too high), and the 12 solutes in cobalt by a factor of 1.6 on average (11 too low). The worst was a magnetic solute, too low by a factor of 4.9 in r²SCAN, but within a quarter in three other functionals. The main method differed from 6 less certain values, among them Ru's only two, by a factor of 2.3 on average. We found no measurement for Rh, Ir or a compound.", "host": {"formula": "Ir", "structure": "fcc", "space group": "Fm-3m (225)", "a, b and c in r²SCAN, Å": [3.846, 3.846, 3.846]}, "defects": [{"defect": "Se on the Ir site", "the added resistivity in the dilute limit, in µΩ·cm per at.%, as a mean over directions": {"r²SCAN": 5.18, "PBEsol": 5.07, "RPBE": 5.09, "LAK": 5.33}, "the methods' range, as % of their mean": 5, "that resistivity from the small cell, in r²SCAN": {"relaxed": 5.25, "with the host's atoms left on their sites": 5.1, "relaxed, with spin–orbit coupling": 5.9}, "the relaxed defect, in r²SCAN": {"nearest atoms' distances from it, Å (and those of their sites in the perfect crystal)": ["4 Ir at 2.56 (2.52)", "4 Ir at 2.77 (2.74)", "4 Ir at 2.97 (2.94)"], "largest move of a host atom, Å": 0.04, "distance from the site's middle, Å": 0.3, "swelling of the crystal at a fixed number of sites, Å³, from the stress": 3.8, "Bader charge, e": 0.15}, "search": {"starts": 1}}], "series": ["The resistivity of Se in place of an atom in conductors for wiring", "The resistivity of foreign atoms on the Ir site of Ir"], "structures, in r²SCAN": {"crystal": {"primitive vectors, Å": [[0.0, 1.9228, 1.9228], [1.9228, 0.0, 1.9228], [1.9228, 1.9228, 0.0]], "atoms, Å": ["Ir 0 0 0"], "supercell, in primitive vectors": [[6, 0, 0], [0, 6, 0], [0, 0, 6]]}, "Se on the Ir site": {"place in the crystal, Å": [0.0, 0.0, 0.0], "nearest atoms, from there": ["Se 0 0.297 0", "Ir -1.941 -1.951 0", "Ir 0 -1.951 1.941", "Ir 0 -1.951 -1.941", "Ir 1.941 -1.951 0", "Ir 1.947 -0.019 1.947", "Ir -1.947 -0.019 -1.947", "Ir -1.947 -0.019 1.947", "Ir 1.947 -0.019 -1.947", "Ir 1.956 1.947 0", "Ir 0 1.947 -1.956", "Ir 0 1.947 1.956", "Ir -1.956 1.947 0", "Ir 0 -3.824 0", "Ir 0 -0.01 3.83", "Ir -3.83 -0.01 0", "Ir 3.83 -0.01 0", "Ir 0 -0.01 -3.83", "Ir 0 3.847 0"]}}, "run_times": ["r²SCAN relaxation of the perfect crystal in our DFT code (1 atoms): 4 s on 8 vCPUs (AMD EPYC).", "r²SCAN relaxations from several starts, without symmetry, in our DFT code (64 atoms): 645 s on 16 vCPUs (AMD EPYC).", "r²SCAN search for lower electronic states in our DFT code (64 atoms): 485 s on 16 vCPUs (AMD EPYC).", "PBEsol stresses of the perfect crystal, for its volume, in our DFT code (1 atoms): 7 s on 8 vCPUs (AMD EPYC).", "PBEsol search for lower electronic states in our DFT code (64 atoms): 623 s on 16 vCPUs (AMD EPYC 9755).", "RPBE stresses of the perfect crystal, for its volume, in our DFT code (1 atoms): 7 s on 8 vCPUs (AMD EPYC).", "RPBE search for lower electronic states in our DFT code (64 atoms): 324 s on 16 vCPUs (Intel Xeon 6975P-C).", "r²SCAN relaxation in our DFT code (216 atoms): 1,822 s on 16 vCPUs (Intel Xeon).", "r²SCAN residual resistivity in our DFT code, in which at least one calculation stopped for want of memory: 484 s on 16 vCPUs (AMD EPYC).", "r²SCAN residual resistivity in our DFT code (216 atoms): 37 s on one H100.", "PBEsol residual resistivity in our DFT code, in which at least one calculation stopped for want of memory: 940 s on 16 vCPUs (AMD EPYC 9755).", "PBEsol residual resistivity in our DFT code (216 atoms): 34 s on one H100.", "RPBE residual resistivity in our DFT code, in which at least one calculation stopped for want of memory: 309 s on 16 vCPUs (AMD EPYC 9R45).", "RPBE residual resistivity in our DFT code (216 atoms): 34 s on one H100.", "LAK stresses of the perfect crystal, for its volume, in our DFT code (1 atoms): 8 s on 8 vCPUs (AMD EPYC).", "LAK residual resistivity in our DFT code, in which at least one calculation stopped for want of memory: 218 s on 16 vCPUs (Intel Xeon 6975P-C).", "LAK residual resistivity in our DFT code (216 atoms): 41 s on one H100.", "r²SCAN residual resistivity in our DFT code, 2 runs (64 atoms): 98 to 105 s each on 16 vCPUs (Intel Xeon 6975P-C).", "r²SCAN+SOC residual resistivity in our DFT code (64 atoms): 1,253 s on 16 vCPUs (Intel Xeon Platinum 8488C).", "r²SCAN single point on the perfect supercell in our DFT code, 2 runs (64 to 216 atoms): 8 to 52 s each on 16 vCPUs (AMD EPYC).", "PBEsol single point on the perfect supercell in our DFT code (216 atoms): 41 s on 16 vCPUs (AMD EPYC).", "RPBE single point on the perfect supercell in our DFT code (216 atoms): 55 s on 16 vCPUs (AMD EPYC).", "r²SCAN stresses of the perfect crystal, for its volume, in our DFT code (1 atoms): 6 s on 8 vCPUs (AMD EPYC)."]}